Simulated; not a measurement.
{"formula": "Pd4Te3Br4", "space_group": "P-1", "property": "band gap under pressure", "method": {"name": "r²SCAN+rVV10, from cells of slightly less and more volume with the shape and atoms relaxed, at 0 K", "program": "dft", "known_error": "In our tests of r²SCAN on nine mostly stiff crystals without moments, the gap's dE/d ln V was on average 1.0 eV from the measured one and its dE/dP 7 meV per GPa, though a soft crystal's error per GPa can be many times that."}, "notes": ["Its molecules, chains or layers are only weakly bound to one another, so the modulus, and any slope per GPa, is rough.", "The slopes leave out spin–orbit coupling, which can change them."], "caution": "Some of these results are doubtful; see the notes after them.", "structure": {"cell": {"a": 8.488, "b": 8.473, "c": 8.669, "alpha": 73.03, "beta": 82.74, "gamma": 88.79}, "sites": [["Pd", "2i", 0.0151, 0.0804, 0.2014], ["Pd", "2i", 0.059, 0.2884, 0.4969], ["Pd", "2i", 0.2829, 0.9184, 0.5111], ["Pd", "2i", 0.4257, 0.3139, 0.1636], ["Te", "2i", 0.1187, 0.3628, 0.1909], ["Te", "2i", 0.3085, 0.0205, 0.2026], ["Te", "2i", 0.352, 0.218, 0.4783], ["Br", "2i", 0.0452, 0.2108, 0.8046], ["Br", "2i", 0.2291, 0.627, 0.5102], ["Br", "2i", 0.2782, 0.832, 0.823], ["Br", "2i", 0.4734, 0.3926, 0.8495]], "relaxed_in": "r²SCAN+rVV10", "starting_structure": "a calculated one from the Materials Project"}, "values": {"gap_slope_with_pressure_meV_per_GPa": -65.9, "gap_slope_with_log_volume_eV": 1.46, "least_direct_gap_slope_with_log_volume_eV": null, "hydrostatic_bulk_modulus_GPa": 22.1}, "ground_state": {"method": "r²SCAN+rVV10", "program": "dft", "energy_above_hull_meV_per_atom": 0, "band_gap_eV": 0.73, "band_gap_with_spin_orbit_eV": 0.73, "magnetic_order": "none"}, "notes_on_the_results": {"notes": ["With 2% less and more volume (steps of 0.02 in ln V), and the shape and atoms relaxed, the pressure changes by +0.48 and −0.40 GPa, which is a bulk modulus of 22.1 GPa. Each 1% of volume changes a by 0.19%, b by 0.44% and c by 0.50%, and the angles too.", "The r²SCAN+rVV10 gap changes by −30 meV when squeezed and by +28 meV when stretched, so dE/d ln V is 1.46 eV and dE/dP is −65.9 meV per GPa.", "The least direct gap changes by −31 meV when squeezed and by +21 meV when stretched. Those make no single slope. The squeezed side alone gives a dE/d ln V of 1.54 eV and the stretched side 1.07, and neither counts as a result.", "The remaining notes are on the crystal's structure and ground state.", "In our tests on compounds of Rh, Ir, Pd, Pt or Au with oxygen or a halogen, so narrow a gap in r²SCAN+rVV10 was typically 45 to 65% narrower than HSE06's, which may itself be too wide."]}, "run_times": {"this_property": ["r²SCAN+rVV10 relaxation in a fixed cell, 11 runs (22 atoms, 72 k-points): from 27 s (3 steps) to 2.3 min (6 steps) on 16 vCPUs, summing to 16 min.", "r²SCAN+rVV10 single point with band energies, 3 runs (22 atoms, 48 k-points, bands at 57 k-points): 17 to 62 s each on 16 vCPUs, summing to 1.8 min.", "Together these used 4.7 vCPU-hours."]}}